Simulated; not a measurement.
{"material": "amorphous Hf₂Ta₂O₉ on Si", "family": "amorphous insulators on silicon, germanium and other cubic channels", "design": {"channel": "Si", "host": "Ta", "guest": "Hf", "share": 0.5, "nitrogen": 0}, "what": "one cell of amorphous Hf₂Ta₂O₉", "formula": "Hf16Ta16O72", "method": "Quenched from the melt with the learned potential PET-MAD, which also gave the vibrations, and relaxed with its cell in r²SCAN (our DFT code). The gap with vibrations is from one snapshot, so its difference from the gap at rest is noisy. A gap is at Γ. It passes over one filled level for every 20 anions, and up to as many empty ones that are spread over fewer than ten atoms. The optical permittivity is from r²SCAN in VASP.", "check_against_measurements": {"summary": "This method failed its check, against internal photoemission from one group on 12 channels and photoemission from seven groups on silicon. Between channels, a change in the insulator's conduction edge over the channel's valence edge was 0.68 eV off (root mean square), where 0.5 was allowed and predicting no change gives 0.70. A change of insulator was 0.69 eV off for electrons, against 0.64, and 0.87 for holes, against 0.92. Without silica, both were about twice as far off as predicting no change. Against internal photoemission, the conduction edges of insulators other than silica lay 0.5 eV too low on silicon, on average, and 0.5 eV too high on germanium. Barriers for holes were 0.7 eV too high on average, and Al₂O₃'s and HfO₂'s on silicon 0.9 to 2.3 eV too high. Nine of the alloy channels weren't compared, SiGe among them. The channel's gap, which the barrier for electrons subtracts, is unchecked, as are the density, the permittivity and the bonds.", "properties": {}}, "caveats": ["By our own rule, a cell is partly crystallised if its cations' strongest Bragg peak is over half a perfect crystal's. Glassy ones have 0.15 to 0.4 of it, and some lie between.", "The hybrid's gaps of these glasses can miss those of real films by about 2 eV either way. Silica's is 9.9 eV against a measured 8.9 (Afanas'ev and Stesmans, 2000)."], "quench_ps": 13.8, "partly_crystallised": false, "density_g_cm3": 7.172, "optical_permittivity_zz": 3.679, "gap_ev": {"r2scan": 4.202, "hse06": 5.301, "dielectric_dependent_pbe0": 6.278, "dielectric_dependent_pbe0_with_vibrations": 5.924}, "cations": {"Hf": {"anions_around": 5.938, "median_bond_angstrom": 2.087}, "Ta": {"anions_around": 5.312, "median_bond_angstrom": 1.929}}, "largest_force_left_ev_angstrom": 0.026, "structure_from_learned_potential": {"lattice_angstrom": [[11.723, 0.0, 0.0], [0.0, 11.723, 0.0], [0.0, 0.0, 11.723]], "sites_fractional": [["O", 0.1493, 0.3988, 0.0259], ["O", 0.1938, 0.1126, 0.4573], ["Ta", 0.8523, 0.7395, 0.4321], ["O", 0.5462, 0.6811, 0.6245], ["Hf", 0.713, 0.918, 0.2538], ["O", 0.735, 0.9943, 0.9154], ["O", 0.977, 0.1857, 0.0617], ["O", 0.9089, 0.3838, 0.9562], ["O", 0.0822, 0.9191, 0.5636], ["O", 0.7146, 0.0623, 0.1633], ["O", 0.3206, 0.3099, 0.1744], ["O", 0.9436, 0.0825, 0.5313], ["Ta", 0.3778, 0.1593, 0.1152], ["O", 0.6464, 0.5378, 0.3231], ["O", 0.2285, 0.1033, 0.136], ["Ta", 0.974, 0.4061, 0.5523], ["Hf", 0.4428, 0.8475, 0.1026], ["O", 0.4378, 0.0115, 0.125], ["Ta", 0.4489, 0.0047, 0.6221], ["O", 0.5967, 0.6313, 0.9183], ["Ta", 0.8144, 0.4053, 0.8303], ["O", 0.9497, 0.7842, 0.7249], ["Hf", 0.7146, 0.8314, 0.9433], ["Hf", 0.8372, 0.1816, 0.4096], ["O", 0.1167, 0.9359, 0.3056], ["Ta", 0.5711, 0.6777, 0.308], ["O", 0.8025, 0.2381, 0.821], ["O", 0.6901, 0.3857, 0.1357], ["O", 0.2706, 0.5871, 0.5968], ["O", 0.5819, 0.004, 0.7089], ["O", 0.3489, 0.8438, 0.9485], ["O", 0.3232, 0.6193, 0.0132], ["O", 0.7528, 0.8217, 0.1154], ["Hf", 0.066, 0.0935, 0.1708], ["O", 0.4055, 0.2021, 0.9681], ["O", 0.4538, 0.6756, 0.4109], ["Ta", 0.0119, 0.3438, 0.0792], ["Hf", 0.2113, 0.3758, 0.2946], ["O", 0.8857, 0.3767, 0.6765], ["O", 0.0202, 0.7197, 0.4451], ["O", 0.3883, 0.6611, 0.7708], ["Hf", 0.6204, 0.531, 0.0572], ["Hf", 0.1688, 0.7762, 0.2724], ["O", 0.108, 0.4826, 0.4152], ["Hf", 0.8838, 0.7118, 0.1621], ["O", 0.8761, 0.3714, 0.4282], ["O", 0.6911, 0.766, 0.3849], ["Hf", 0.5088, 0.3243, 0.8922], ["O", 0.5198, 0.2083, 0.1983], ["O", 0.3394, 0.3998, 0.8878], ["O", 0.2513, 0.5153, 0.2157], ["O", 0.0941, 0.2747, 0.2219], ["Ta", 0.6649, 0.2139, 0.1424], ["Ta", 0.3103, 0.4901, 0.7571], ["O", 0.3583, 0.1333, 0.6301], ["O", 0.8272, 0.6376, 0.5581], ["O", 0.9425, 0.4386, 0.1859], ["O", 0.8744, 0.8385, 0.2922], ["O", 0.3023, 0.7973, 0.1869], ["Ta", 0.0716, 0.0203, 0.4404], ["O", 0.6695, 0.4168, 0.9064], ["O", 0.3654, 0.8684, 0.6176], ["O", 0.5615, 0.845, 0.9833], ["Ta", 0.8497, 0.6615, 0.7185], ["Hf", 0.7016, 0.0137, 0.5521], ["O", 0.0518, 0.7104, 0.1726], ["O", 0.306, 0.3285, 0.4258], ["O", 0.8996, 0.5544, 0.8238], ["O", 0.4848, 0.4243, 0.0423], ["O", 0.7164, 0.5254, 0.7209], ["Ta", 0.6971, 0.1212, 0.8207], ["O", 0.8598, 0.6176, 0.319], ["Hf", 0.9414, 0.949, 0.6609], ["Hf", 0.2499, 0.2476, 0.555], ["O", 0.7747, 0.5835, 0.1204], ["Hf", 0.3894, 0.7086, 0.5641], ["O", 0.1367, 0.7815, 0.8926], ["Hf", 0.3103, 0.4537, 0.0645], ["O", 0.5333, 0.0007, 0.4919], ["O", 0.0282, 0.5529, 0.6122], ["O", 0.4907, 0.4646, 0.7555], ["Ta", 0.017, 0.8741, 0.9346], ["O", 0.7922, 0.0364, 0.7029], ["O", 0.5272, 0.6456, 0.1535], ["Ta", 0.2859, 0.7124, 0.8949], ["O", 0.1961, 0.5713, 0.8232], ["O", 0.8263, 0.8743, 0.5419], ["O", 0.9968, 0.9833, 0.8219], ["O", 0.5704, 0.2142, 0.7771], ["O", 0.9756, 0.1036, 0.3211], ["O", 0.042, 0.9522, 0.0683], ["O", 0.7246, 0.7425, 0.7824], ["Hf", 0.7916, 0.4509, 0.2647], ["O", 0.5561, 0.8443, 0.2443], ["O", 0.0783, 0.2906, 0.5526], ["Ta", 0.1325, 0.6131, 0.4994], ["O", 0.2577, 0.3683, 0.6726], ["O", 0.7698, 0.2612, 0.2738], ["O", 0.7252, 0.1773, 0.5348], ["O", 0.7517, 0.0267, 0.3848], ["O", 0.2371, 0.7209, 0.4288], ["O", 0.6407, 0.2025, 0.9818], ["Ta", 0.5819, 0.6007, 0.7601], ["O", 0.8965, 0.7755, 0.9721]]}, "structure_after_r2scan": {"lattice_angstrom": [[11.71, 0.354, -0.373], [0.354, 11.345, -0.44], [-0.373, -0.44, 12.071]], "sites_fractional": [["O", 0.1408, 0.4134, 0.032], ["O", 0.212, 0.0943, 0.4378], ["Ta", 0.8405, 0.7281, 0.4586], ["O", 0.5176, 0.6446, 0.6475], ["Hf", 0.7241, 0.9093, 0.2132], ["O", 0.7081, 0.9798, 0.886], ["O", 0.9595, 0.2148, 0.0543], ["O", 0.8976, 0.4166, 0.9537], ["O", 0.1028, 0.9459, 0.5752], ["O", 0.7468, 0.0605, 0.1379], ["O", 0.3244, 0.3219, 0.1718], ["O", 0.9404, 0.0722, 0.5022], ["Ta", 0.3758, 0.1624, 0.111], ["O", 0.637, 0.4979, 0.3345], ["O", 0.2197, 0.1183, 0.1145], ["Ta", 0.9654, 0.3868, 0.5662], ["Hf", 0.4558, 0.8434, 0.1363], ["O", 0.4298, 0.0165, 0.1602], ["Ta", 0.4545, 0.0038, 0.5928], ["O", 0.6185, 0.6581, 0.9392], ["Ta", 0.8032, 0.4047, 0.8208], ["O", 0.9642, 0.8131, 0.7227], ["Hf", 0.7109, 0.8196, 0.9511], ["Hf", 0.8399, 0.1669, 0.3884], ["O", 0.1208, 0.8735, 0.3371], ["Ta", 0.5836, 0.656, 0.3094], ["O", 0.7887, 0.2423, 0.8279], ["O", 0.7057, 0.3871, 0.1213], ["O", 0.2744, 0.5994, 0.6145], ["O", 0.5929, 0.9987, 0.6764], ["O", 0.3856, 0.8268, 0.9798], ["O", 0.2724, 0.6341, 0.0374], ["O", 0.8108, 0.7917, 0.099], ["Hf", 0.059, 0.1152, 0.1521], ["O", 0.4039, 0.1945, 0.9693], ["O", 0.4573, 0.6602, 0.3942], ["Ta", 0.0004, 0.3733, 0.0743], ["Hf", 0.2134, 0.3896, 0.2925], ["O", 0.8904, 0.3549, 0.6873], ["O", 0.0136, 0.7242, 0.4926], ["O", 0.3985, 0.6441, 0.8253], ["Hf", 0.6176, 0.5336, 0.06], ["Hf", 0.2033, 0.7207, 0.2646], ["O", 0.1119, 0.4935, 0.3999], ["Hf", 0.895, 0.6743, 0.2016], ["O", 0.8745, 0.3616, 0.4314], ["O", 0.6815, 0.722, 0.4312], ["Hf", 0.4988, 0.3188, 0.892], ["O", 0.5354, 0.2134, 0.1735], ["O", 0.3232, 0.4043, 0.8913], ["O", 0.2576, 0.5372, 0.2269], ["O", 0.0858, 0.3001, 0.2155], ["Ta", 0.6772, 0.2126, 0.1214], ["Ta", 0.3052, 0.4941, 0.7615], ["O", 0.3604, 0.1358, 0.6248], ["O", 0.8338, 0.6444, 0.593], ["O", 0.9237, 0.4816, 0.1747], ["O", 0.8496, 0.8094, 0.3128], ["O", 0.3176, 0.8101, 0.2117], ["Ta", 0.087, 0.0037, 0.4302], ["O", 0.6517, 0.4351, 0.903], ["O", 0.3828, 0.8605, 0.5847], ["O", 0.6097, 0.8828, 0.0681], ["Ta", 0.8522, 0.6969, 0.7447], ["Hf", 0.6994, 0.0275, 0.5237], ["O", 0.0554, 0.6919, 0.1816], ["O", 0.3003, 0.3229, 0.4179], ["O", 0.8923, 0.5615, 0.8106], ["O", 0.4795, 0.435, 0.0395], ["O", 0.6982, 0.4971, 0.7193], ["Ta", 0.6897, 0.1123, 0.8021], ["O", 0.8727, 0.5906, 0.3563], ["Hf", 0.9519, 0.9703, 0.6461], ["Hf", 0.2504, 0.2427, 0.5398], ["O", 0.7259, 0.6042, 0.1868], ["Hf", 0.3902, 0.6916, 0.5398], ["O", 0.1536, 0.8316, 0.8902], ["Hf", 0.3049, 0.4627, 0.0655], ["O", 0.5286, 0.0177, 0.4668], ["O", 0.0443, 0.5218, 0.6106], ["O", 0.4777, 0.447, 0.7643], ["Ta", 0.0067, 0.9029, 0.9], ["O", 0.7911, 0.0616, 0.682], ["O", 0.508, 0.6458, 0.1568], ["Ta", 0.2813, 0.7205, 0.9163], ["O", 0.1913, 0.5963, 0.8212], ["O", 0.8242, 0.8853, 0.5405], ["O", 0.9944, 0.0265, 0.8085], ["O", 0.5545, 0.2052, 0.769], ["O", 0.9961, 0.093, 0.3033], ["O", 0.0174, 0.9748, 0.0432], ["O", 0.6986, 0.7374, 0.7806], ["Hf", 0.7878, 0.4426, 0.2794], ["O", 0.5893, 0.8285, 0.2669], ["O", 0.0776, 0.2689, 0.5493], ["Ta", 0.1298, 0.6098, 0.513], ["O", 0.2574, 0.3721, 0.6619], ["O", 0.7844, 0.2588, 0.2568], ["O", 0.729, 0.1896, 0.5057], ["O", 0.7455, 0.021, 0.3576], ["O", 0.2386, 0.6906, 0.4317], ["O", 0.6376, 0.2054, 0.966], ["Ta", 0.576, 0.5854, 0.7814], ["O", 0.8819, 0.8, 0.903]]}, "run_times": ["r²SCAN and HSE06 on the channel's crystal in our DFT code (8 atoms): 26 s on 16 vCPUs (Intel Xeon).", "melt, quench and vibrations of the glass with PET-MAD, 6 runs (104 atoms): 1,534 to 1,599 s each on 4 vCPUs (AMD EPYC).", "r²SCAN relaxation of the glass in our DFT code, 6 runs (104 atoms): 231 to 659 s each on 16 vCPUs (AMD EPYC, Intel Xeon).", "levels of the glass in our DFT code, once with HSE06 and twice with dielectric-dependent PBE0, 6 runs (104 atoms): 315 to 992 s each on 16 vCPUs (AMD EPYC, Intel Xeon).", "melt and quench of the insulator on the channel with PET-MAD, 10 runs (208 atoms): 1,028 to 1,961 s each on 16 vCPUs (AMD EPYC, Intel Xeon).", "r²SCAN relaxation of the stack in our DFT code, 10 runs (208 atoms): 125 to 600 s each on 16 vCPUs (AMD EPYC, Intel Xeon)."]}